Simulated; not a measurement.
{"formula": "Hf2Pt2Cu2InAl", "space_group": "P-4m2", "property": "plasma frequency and Fermi velocity", "method": {"name": "r²SCAN", "program": "The DFT code and BoltzTraP2 26.3.1", "known_error": "In our tests on 28 metals, its plasma frequencies missed the measured ones by 13% in the median and were mostly too high, most of all in the magnets Fe and FeSn, at 1.7 and 2.6 times the measured."}, "notes": ["BoltzTraP2 interpolated the bands from 366 irreducible k-points. The sums over the Fermi surface are at 300 K, without spin–orbit coupling. The plasma frequency is Drude's, unscreened. All electrons are taken to have one mean free path λ, which isn't calculated. Correlations that make electrons heavier are left out."], "values": {"plasma_frequency_eV": 3.31, "rms_fermi_velocity_1e5_m_per_s": 4.35, "resistivity_times_mean_free_path_1e-16_ohm_m2": 20.9, "lowest_plasma_frequency_eV": 3.11, "highest_plasma_frequency_eV": 3.41, "resistivity_times_mean_free_path_along_best_axis_1e-16_ohm_m2": 20.1, "resistivity_times_mean_free_path_along_worst_axis_1e-16_ohm_m2": 22.8}, "structure": {"cell": {"a": 4.503, "c": 6.427}, "sites": [["Hf", "1a", 0, 0, 0], ["Hf", "1c", 0.5, 0.5, 0.5], ["Pt", "2g", 0, 0.5, 0.2666], ["Cu", "2g", 0, 0.5, 0.7335], ["In", "1b", 0.5, 0.5, 0], ["Al", "1d", 0, 0, 0.5]], "relaxed_in": "r²SCAN", "starting_structure": "a calculated one from the Open Quantum Materials Database"}, "ground_state": {"method": "r²SCAN", "program": "dft", "energy_above_hull_meV_per_atom": 39, "magnetic_order": "none"}, "notes_on_the_results": {"notes": ["The plasma frequency is 3.41 eV in the ab plane and 3.11 along c, with a root mean square of 3.31. On their own k-mesh, these sums have 0.36 states per eV and atom at the Fermi level.", "The resistivity times λ is 20.1 × 10⁻¹⁶ Ω m² in the ab plane and 22.8 along c, with a harmonic mean of 20.9."]}, "run_times": {"this_property": ["r²SCAN single point with band energies, 2 runs (8 atoms, 360 k-points): 21 s (bands at 63 k-points) and 36 s (bands at 165 k-points) on 4 vCPUs (AMD EPYC).", "r²SCAN single point with band energies, 3 runs (8 atoms, 360 k-points): from 15 s to 20 s (both of those: bands at 320 k-points) on 16 vCPUs (AMD EPYC), summing to 52 s.", "BoltzTraP2, band interpolation and Boltzmann transport, 3 runs (8 atoms, 6 bands): from 4 s (165 irreducible k-points) to 6 s (366 irreducible k-points) on 4 vCPUs (AMD EPYC), summing to 16 s.", "Together these used 19 vCPU-minutes."]}}